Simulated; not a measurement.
{"formula": "Li2InBr3", "space_group": "P-4m2", "property": "refractive index and optical absorption", "method": {"name": "r²SCAN+rVV10 by independent particles, moved to HSE06's gap, without excitons, local fields, phonons or spin–orbit coupling", "program": "dft", "known_error": "In our tests on 54 crystals with direct gaps over 1.2 eV, it missed the refractive index measured below the gap by 3% on average, while Abbe numbers were about a quarter too high, and absorption near the edge was often only half the measured."}, "notes": ["The onsets share the error of HSE06's gap. In our tests on 31 oxides and halides of Zn, Cd, Ga, In, Ge, Sn or Sb, HSE06's gap was nearly always narrower than the measured one, by 0.55 eV on average.", "The remaining notes are on the crystal's structure and ground state.", "The gap of a halide in r²SCAN+rVV10 is typically 25 to 35% too narrow, by our tests."], "values": {"refractive_index_at_long_wavelengths": 2.0, "electronic_permittivity": 3.98, "refractive_index_at_589_nm": 2.08, "refractive_index_at_589_nm_by_polarisation": {"across c": 2.09, "along c": 2.06}, "birefringence_at_long_wavelengths": 0.026, "birefringence_at_589_nm": 0.036, "abbe_number": 16, "onset_of_direct_absorption_at_1_per_μm_eV": 3.88, "onset_above_band_gap_eV": 0.3, "onset_of_direct_absorption_at_10_per_μm_eV": 4.06, "direct_absorption_at_589_nm_per_μm": 0, "efficiency_of_an_ideal_solar_cell_0.5_μm_thick_by_direct_absorption_percent": 0.1}, "structure": {"cell": {"a": 3.993, "c": 9.97}, "sites": [["Li", "2g", 0, 0.5, 0.35], ["In", "1a", 0, 0, 0], ["Br", "1d", 0, 0, 0.5], ["Br", "2f", 0.5, 0.5, 0.1945]], "relaxed_in": "r²SCAN+rVV10", "starting_structure": "a calculated one from the Alexandria database"}, "ground_state": {"method": "r²SCAN+rVV10", "program": "dft", "energy_above_hull_meV_per_atom": 44, "magnetic_order": "none"}, "notes_on_the_results": {"notes": ["Every transition is moved up by 0.43 eV, which makes the least direct gap 3.88 eV, as in HSE06. The band gap in HSE06 is 3.59 eV, and without phonons nothing is absorbed between the two.", "The transition across r²SCAN+rVV10's least direct gap, at R, is allowed: its Kane energy 2|p|²/m is 1.83 eV, as a mean over polarisations (2.8 across c and 0.00 along c).", "The polarisations' onsets lie close together: their spread, from where one reaches 1 per μm to where all do, is 0.02 eV.", "Up to 11 eV, the mean ε₂, smoothed by 0.1 eV, has peaks of 7.4 at 5.4 eV and 5.4 at 6.1 eV."]}, "run_times": {"this_property": ["HSE06 single point with band energies (6 atoms, 36 k-points, bands at 4 k-points): 8 s on 16 vCPUs (Intel Xeon).", "r²SCAN+rVV10 single point with independent-particle optics (6 atoms, 100 k-points, 50-point k-mesh for the optics, 50 bands, k·p interpolation between the k-points): 24 s on 4 vCPUs (Intel Xeon).", "r²SCAN+rVV10 single point with independent-particle optics (6 atoms, 100 k-points, 1 k-point for the optics, 14 empty bands): 21 s on 4 vCPUs (Intel Xeon).", "Together these used 5.1 vCPU-minutes."]}}